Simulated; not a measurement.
{"formula": "Li6FeBr8", "space_group": "I4/mmm", "property": "magnetic ground state among collinear orders", "method": {"name": "r²SCAN+U (U = 2.5 eV on Fe)", "program": "dft", "known_error": "On oxides and halides with a U in our tests, it told rightly whether a magnet has a net moment or is an antiferromagnet in 158 of 184, missed measured ordered moments by 0.3 μB on average, and gave an order to 10 of 11 that really have none. Its competing phases and elements may have used any of our builds. Put on one zero, their energies agreed within 0.13 meV per atom in nine of ten, but about one magnetic run in fifty ended in another state."}, "notes": ["The moments are spins alone, and a site's is that within a sphere whose radius is about 0.4 of its atom's shortest bond.", "In our tests on five chlorides and bromides, the gap in r²SCAN with a U was up to 1.5 eV too narrow.", "With a U, an order of the d orbitals can distort a crystal far more than it really does."], "caution": "Some of these results are doubtful; see the notes after them.", "structure": {"cell": {"a": 7.739, "c": 10.989}, "sites": [["Li", "4c", 0, 0.5, 0], ["Li", "8f", 0.25, 0.25, 0.25], ["Fe", "2a", 0, 0, 0], ["Br", "4d", 0, 0.5, 0.25], ["Br", "4e", 0, 0, 0.243], ["Br", "8h", 0.2417, 0.2417, 0]], "relaxed_in": "r²SCAN+U (U = 2.5 eV on Fe)", "starting_structure": "a calculated one, made by putting other elements into a structure from the Materials Project or the Crystallography Open Database and relaxing it with the learned potential PET-OMat"}, "values": {"magnetic_order": "antiferromagnetic", "kind_of_order_is_decided_in_this_method": true, "net_moment_μB_per_formula_unit": 0.0, "site_moments_μB": {"Fe": [3.65, -3.65]}, "list_of_orders": [{"order": "the ground state's order (spins opposed in all of the Fe–Fe pairs at 7.74 Å and half at 7.75 Å)", "energy_meV_per_magnetic_atom": -1.6}, {"order": "spins opposed in none of the Fe–Fe pairs at 7.74 Å and all at 7.75 Å", "energy_meV_per_magnetic_atom": -1.4}, {"order": "spins opposed in half of the Fe–Fe pairs at 7.74 Å and half at 7.75 Å", "energy_meV_per_magnetic_atom": -1.1}, {"order": "parallel spins", "energy_meV_per_magnetic_atom": 0}]}, "ground_state": {"method": "r²SCAN+U", "program": "dft", "energy_above_hull_meV_per_atom": 5}, "notes_on_the_results": {"notes": ["By their coarse meshes of k-points, the list's energies can be several meV off.", "The crystal's structure is within 0.1 Å of space group Fm-3m.", "The crystal's relaxation began in space group Fm-3m with 15 atoms in the primitive cell, and didn't keep that symmetry.", "Spins are opposed in 2/3 of the Fe–Fe pairs at 7.75 Å and in none at 10.94 Å. The spins form alternating (110) layers, 5.5 Å apart. In the usual cubic axes of the undistorted crystal, they are (100) layers. With its spins parallel, the net moment is 4.00 μB per formula unit, which counts the spin outside the spheres too. The spins lie 7.7 Å or more apart and hardly couple, so they would be paramagnetic at all but the lowest temperatures.", "This is the lowest state found from five collinear starts. The list's distances and energies, per Fe, are from rougher runs with fewer k-points, on the structure relaxed from parallel spins. With the full k-points, and relaxed only where that promised a gain, this state lies 1.6 meV per Fe below parallel spins. Relaxing this order promised next to no gain, so its structure is the one to which the parallel start relaxed. The list leaves out the state without moments, which lies at +2136.", "The electrons with a U may settle in several states, and this is the lowest that a search found in this cell. The orbitals with a U have less symmetry than the starting structure, and the atoms were free to follow. A run that starts from free atoms' orbitals, with high parallel spins, ends instead in a metal. That lies 77 meV per atom above the lowest state that a search of the orbitals finds, with both on a starting guess that a learned potential had relaxed and DFT hadn't."]}}